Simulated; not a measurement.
{"formula": "ZrNi6Si4", "space_group": "P-6m2", "property": "electric field gradients and quadrupole couplings", "method": {"name": "r²SCAN", "program": "our DFT code", "known_error": "In our tests on 74 crystals, 83 quadrupole couplings of various elements lay typically 10% from the measured ones, and within 25% four times in five, though small ones can be far off."}, "notes": ["The gradients are for atoms at rest. Vzz is the tensor's principal value of largest size. A coupling is the size of eQVzz/h, for the isotope's tabulated quadrupole moment Q (Stone, IAEA, INDC(NDS)-0833, 2021). A site's number counts its element's sites in the structure's order."], "caution": "Some of these results are doubtful; see the notes after them.", "values": {"sites": {"Zr": {"Vzz_1e21_V_per_m2": -5.55, "asymmetry": 0.0, "isotope": "91Zr", "quadrupole_coupling_size_MHz": 23.6, "highest_NQR_line_MHz": 7.09}, "Ni1": {"Vzz_1e21_V_per_m2": 2.64, "asymmetry": 0.63, "Vzz_axis": "along c", "isotope": "61Ni", "quadrupole_coupling_size_MHz": 10.3, "highest_NQR_line_MHz": 5.49}, "Ni2": {"Vzz_1e21_V_per_m2": 2.9, "asymmetry": 0.8, "Vzz_axis": "at right angles to c", "isotope": "61Ni", "quadrupole_coupling_size_MHz": 11.4, "highest_NQR_line_MHz": 6.26}, "Si1": {"Vzz_1e21_V_per_m2": -1.27, "asymmetry": 0.0}, "Si2": {"Vzz_1e21_V_per_m2": 3.13, "asymmetry": 0.26}}}, "structure": {"cell": {"a": 6.522, "c": 3.592}, "sites": [["Zr", "1a", 0, 0, 0], ["Ni", "3j", 0.5347, 0.4653, 0], ["Ni", "3k", 0.2022, 0.7978, 0.5], ["Si", "1c", "1/3", "2/3", 0], ["Si", "3k", 0.8066, 0.1934, 0.5]], "relaxed_in": "r²SCAN", "starting_structure": "a guess, made by putting other elements into another crystal's structure, and relaxing or resizing it with learned potentials"}, "ground_state": {"method": "r²SCAN", "program": "our DFT code", "energy_above_hull_meV_per_atom": 1, "magnetic_order": "none"}, "notes_on_the_results": {"notes": ["By Löwdin's projections, Ni1's d orbitals hold 8.89 electrons, and dxy + dx²−y² − (dxz + dyz)/2 − dz² is +0.06, with z along the axis of Vzz; Ni2's d orbitals hold 8.90 electrons, and dxy + dx²−y² − (dxz + dyz)/2 − dz² is +0.04, with z along the axis of Vzz. These counts move charge from anions to cations, so they compare only between sites with like neighbours, and to about 0.03 electron. A positive imbalance makes Vzz more positive, but uneven p orbitals, which aren't counted, often outweigh it.", "The gradient at Ni1 and Ni2 is less sure than the known error says. In our repeats of gradients over 0.3 × 10²¹ V/m² that passed our other checks, our DFT code's and VASP's sizes differed by over a quarter at 17 of 48 sites of Ni and 12 of 44 of Ir, against 4% of all others.", "At Zr, Si1 and Si2, a coarser mesh of k-points may change the gradient by up to a quarter, or by 0.04 × 10²¹ V/m² where it is small.", "Where the asymmetry is near 1, Vzz's sign and axis say little."]}, "run_times": {"this_property": ["Our DFT code, r²SCAN single point with electric field gradients, 2 runs (11 atoms): 38 s (896 k-points) and 47 s (1,800 k-points) on 4 vCPUs (AMD EPYC).", "Our DFT code, r²SCAN single point (11 atoms, 896 k-points): 46 s on 4 vCPUs (AMD EPYC).", "Together these used 8.7 vCPU-minutes."]}}